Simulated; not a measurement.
{"material": "amorphous SiO₂/largely crystalline HfO₂ with an oxide layer of 75% Ca and 25% W", "family": "dipole layers between amorphous silica and largely crystalline hafnia", "design": {"dopant": "W", "codopant": "Ca", "share": 75}, "added_cations_1e14_per_cm2": {"Ca": 5.44, "W": 1.81}, "method": "Learned potentials made this structure. NEP89 quenched the two films, and PET-MAD relaxed them, and then, with every mass set to 25 u, melted the middle of the stack at 5000 K, held it at 3200 K for 4.5 ps, cooled it to 1400 K in 9 ps and then to 100 K, and relaxed it. r²SCAN in our DFT code at 500 eV (PAW, Γ point, dipole correction) then relaxed it for up to 12 steps, towards 0.12 eV/Å. Atoms tagged 0 stayed where the potentials put them, and those tagged 2 moved as one body. The undoped stacks' and crystalline oxides' values were calculated beforehand in our DFT code, with the same PAW files. A threshold shift is the vacuum step of a blank, which is the same stack with a layer of HfO₂, less this stack's.", "check_against_measurements": {"summary": "This method missed its check against measured shifts twice. At first, against the stack with no layer, only three of La, Al, Y, Mg and Sc had the right sign, where four were asked. The blank was brought in after that, and Ti, Ta, Sr and three lanthanides were tried, the last with Y standing in for them in the melt. Differences between layers were then 0.32 V off (root mean square), where 0.25 was allowed and predicting no change gives 0.44. Against the blank, ten of the 11 shifts were too negative, and two of the three measured as positive weren't reproduced. The most negative shift was about twice the largest reported for it, and for the four new elements with negative measured shifts, differences were no better than predicting none. So the check supports a large change's direction, and not its size. Most measured doses are unknown, and two values are inferred from abstracts. The other elements, and the gap, thickness and energy, are unchecked.", "properties": {"threshold shift": {"bar": "missed, with differences between layers 0.32 V off, where 0.25 was allowed and predicting no change gives 0.44, and two of three measured positive shifts not reproduced", "least_change_taken_as_resolved": "0.75 V"}}}, "limits": "There is no silicon channel, gate metal or fixed charge, and the layer was put at the interface by hand. The potentials have no explicit long-range electrostatics. PET-MAD's energies favour large dipoles more than r²SCAN's do, so it probably exaggerates differences between layers. The slab's free faces can set its gap. The melt's height is fixed by an assumed volume for each oxide, which the added thickness mostly repeats.", "zero_of_the_shifts": "The blank only adds HfO₂ to HfO₂, which should shift nothing, yet its vacuum step lies 0.26 ± 0.05 V from that of the stack with no layer, for an unknown cause. So the zero of these shifts is unsure by about that much, and those from the blank were mostly more negative than the measured ones.", "cells": 128, "threshold_shift_V": {"mean": -0.67, "standard_error": 0.084}, "added_thickness_angstrom": {"mean": 2.615, "standard_error": 0.024}, "slab_gap_r2SCAN_plus_HSE06_opening_eV": {"mean": 4.159, "standard_error": 0.059}, "energy_per_cation_from_crystalline_oxide_eV": {"mean": -0.576, "standard_error": 0.03}, "single_cells_shifts_V": [-0.83, -0.66, -0.92, -2.74, -0.89, 0.3, -0.22, -1.93, -0.18, -1.55, 0.1, -0.12, -0.63, 0.56, -0.42, -0.39, -1.57, -3.01, 0.17, -1.19, 0.45, -0.81, 0.41, 1.41, 0.36, -0.74, -1.17, -2.9, -0.3, -0.78, 0.5, -0.07, -2.17, 0.56, -0.1, -0.3, -1.14, -0.17, -1.54, -0.07, -0.99, -0.08, -1.51, -2.84, -2.27, 0.1, 0.2, 0.14, -1.53, -0.6, -0.09, -1.92, -0.11, 0.07, 0.51, -0.4, -1.56, -2.09, -0.76, -1.24, -1.34, -1.78, -0.27, -0.89, -2.25, -1.29, 0.43, -2.7, -0.9, 0.12, -0.28, -0.17, 0.25, 0.26, -1.11, -0.96, -0.45, 0.92, 0.15, -2.64, 0.48, 0.09, 0.01, -0.32, 0.36, -1.02, -1.46, 0.52, -2.64, -0.97, -0.53, 0.27, -0.42, -1.85, -0.85, 0.14, -1.09, -0.97, 0.53, -0.14, 0.2, 0.62, -0.23, -1.32, 0.98, -1.86, -0.47, -0.09, -2.07, -1.61, -0.5, 0.99, 0.24, -1.33, -0.89, -1.74, 0.2, -0.59, 0.32, -1.25, -1.41, -2.16, -1.53, -0.63, -1.72, -0.45, -0.42, -0.62], "report": "Means over 128 cells, each ± its standard error. Learned potentials melted, quenched and relaxed them, and r²SCAN relaxed their middles further.\nThreshold shift from the blank: −0.67 ± 0.08 V. Single cells scatter by 0.95 V, with quartiles of −1.32, −0.52 and +0.10 V.\nThat is a dipole of −0.25 ± 0.03 D for each added cation, counted positive where the hafnia's side is positive.\nFrom the stack with no layer, the shift would be −0.41 ± 0.09 V. The check against measurements didn't settle which zero is better.\nFormal ionic charges on the same atoms, with no electronic screening, would give −0.12 ± 0.33 V from the blank.\nIn 4 of the cells, HSE06 at fixed atoms moves the shift by −0.04 ± 0.02 V. That isn't included.\nNo measured shift was compared for Ca.\nNo measured shift was compared for W.\nCa: effective coordination number 4.8, with Ca–O bonds of 2.34 Å. Of its oxygens, 45% also bind Si and 51% Hf. Its depths have a standard deviation of 2.3 Å.\nW: effective coordination number 4.4, with W–O bonds of 1.83 Å. Of its oxygens, 17% also bind Si and 47% Hf. Its depths have a standard deviation of 1.3 Å.\nAgainst the stack with no layer, Si–O–Si bridges change by −1.2 ± 0.2 a cell, and oxygens on just one Si by +2.4 ± 0.3. Against the blank, whose HfO₂ itself opens about two bridges, they change by +0.9 ± 0.2 and −1.7 ± 0.3.\nThickness added to the stack with no layer: +2.62 ± 0.02 Å. The melt was held 2.58 Å taller, by an assumed 35.5 Å³ for each added cation with its oxygen, so this thickness mostly repeats an input.\nGap of the whole slab: 4.16 ± 0.06 eV, against 5.09 in the blank. It is r²SCAN's mean of 3.06 eV, plus the 1.10 eV that HSE06 adds in 4 of the cells.\nIn r²SCAN the highest filled state lies 94% on O, with 26% in the two unmelted outer layers. In r²SCAN the lowest empty state lies 50% on W, 40% on O, 6% on Hf, with 6% in the two unmelted outer layers. A state's shares are as our DFT code divides it among the atoms, and another division would give other shares.\nEnergy to take in a cation from CaO (space group 225, relaxed in r²SCAN in VASP) and WO₃ (space group 14, relaxed in r²SCAN in VASP): −0.58 ± 0.03 eV. It includes what the fast quench leaves in the glass.\nr²SCAN's root mean square force on the melted atoms was 0.23 eV/Å before it relaxed them. The largest force left in a cell has a median of 0.10 eV/Å, and is at most 2.17.", "run_times": ["melt and quench of 2 cells with the learned potential PET-MAD, 64 runs (164 atoms): 2,000 to 4,723 s each on 4 vCPUs (AMD EPYC, Intel Xeon).", "r²SCAN relaxation in our DFT code, 128 runs (164 atoms): 108 to 701 s each on 16 vCPUs (AMD EPYC, Intel Xeon).", "HSE06 single point in our DFT code, 4 runs (164 atoms): 412 to 460 s each on 16 vCPUs (AMD EPYC)."]}